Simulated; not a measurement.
{"formula": "GdBiO4", "space_group": "P2_1/c", "property": "refractive index and optical absorption", "method": {"name": "r²SCAN by independent particles, moved to HSE06's gap, without excitons, local fields, phonons or spin–orbit coupling", "program": "dft", "known_error": "We have no test on magnets, and in our tests on 54 other crystals with direct gaps over 1.2 eV, it missed the refractive index measured below the gap by 3% on average."}, "notes": ["In a magnet one shift for all transitions is crude, and those within an ion's own shell, which colour many such crystals, are missing. If p, d or f levels of Bi form a band edge, spin–orbit coupling mixes them, which can brighten a weak or forbidden transition, though not one that parity forbids, and can shrink the spread between polarisations. r²SCAN misplaces the f levels of Gd, so the transitions from or to them are unreliable.", "The onsets share the error of HSE06's gap. In our tests on 150 semiconductors to which it gave 1 to 4 eV, HSE06 missed the measured gap by 0.3 eV on average, and was up to about 1 eV too narrow in ionic ones.", "The remaining notes are on the crystal's structure and ground state.", "The gap in r²SCAN is typically 20 to 30% too narrow, by our tests.", "r²SCAN can choose the wrong magnetic order, or give one to a crystal that really has none."], "caution": "The crystal's structure or ground state is in some doubt; see the notes after the results.", "values": {"refractive_index_at_long_wavelengths": 2.26, "electronic_permittivity": 5.12, "refractive_index_at_589_nm": 2.44, "refractive_index_at_589_nm_by_polarisation": {"at 40° from c": 2.4, "along b": 2.41, "at 47° from a": 2.51}, "birefringence_at_long_wavelengths": 0.088, "birefringence_at_589_nm": 0.119, "abbe_number": null, "onset_of_direct_absorption_at_1_per_μm_eV": 2.39, "onset_above_band_gap_eV": 0.19, "onset_of_direct_absorption_at_10_per_μm_eV": 2.91, "direct_absorption_at_589_nm_per_μm": 0, "efficiency_of_an_ideal_solar_cell_0.5_μm_thick_by_direct_absorption_percent": 14.1}, "structure": {"cell": {"a": 7.776, "b": 5.505, "c": 7.778, "beta": 96.8}, "sites": [["Gd", "4e", 0.1356, 0.2311, 0.3881], ["Bi", "4e", 0.3392, 0.7276, 0.182], ["O", "4e", 0.1109, 0.5083, 0.1664], ["O", "4e", 0.1625, 0.0006, 0.115], ["O", "4e", 0.3301, 0.6007, 0.9272], ["O", "4e", 0.4214, 0.0987, 0.8188]], "relaxed_in": "r²SCAN", "starting_structure": "a guess, made by putting other elements into another crystal's structure, and relaxing or resizing it with learned potentials"}, "ground_state": {"method": "r²SCAN", "program": "dft", "energy_above_hull_meV_per_atom": 0, "magnetic_order": "antiferromagnetic", "kind_of_order_is_decided_in_this_method": false}, "notes_on_the_results": {"notes": ["Every transition is moved up by 0.91 eV, which makes the least direct gap 2.25 eV, as in HSE06. The band gap in HSE06 is 2.20 eV, and without phonons nothing is absorbed between the two.", "The transition across r²SCAN's least direct gap, at Γ, is weak: its Kane energy 2|p|²/m is 0.24 eV, as a mean over polarisations. The first transition at that point whose mean Kane energy is 1 eV or more lies 0.42 eV higher.", "Some polarisation reaches 1 per μm at 2.28 eV, and at 2.60 eV all of them do, a spread of 0.32 eV. The first polarisation lies along b and the last along a, 90° apart.", "Up to 9 eV, the mean ε₂, smoothed, has peaks of 4.2 at 3.9 eV and 3.1 at 6.9 eV.", "The mean index rises by 0.2221 from 656 to 486 nm, for an Abbe number of 6.5, which doesn't count, since the crystal absorbs at or near those wavelengths.", "Sunlight (AM1.5G) offers 10.6 mA/cm² above the band gap of 2.20 eV, of which a film 500 nm thick on a mirror, with no reflection at its front, absorbs 8.1. With only the radiative loss of a perfect absorber with that gap, a film's efficiency would be 14.1%.", "The remaining notes are on the crystal's structure and ground state.", "An estimate puts this formula's other structure higher. It rests on a stored DFT result in the DFT code's r²SCAN+rVV10, shifted by a fit to the scale of the DFT code's r²SCAN. Only the shift depends on a structure that a learned potential relaxed.", "The magnetic order is undecided, since the lowest states are too close to rank with confidence."]}, "run_times": {"this_property": ["HSE06 single point with band energies (24 atoms, 24 k-points, bands at 5 k-points, spin-polarised): 1.9 min on 16 vCPUs (AMD EPYC).", "r²SCAN single point with independent-particle optics, 2 runs (24 atoms, 120 k-points, spin-polarised): 3.0 min (1 k-point for the optics, 79 empty bands) and 25 min (120 empty bands) on 16 vCPUs (AMD EPYC).", "Together these used 7.9 vCPU-hours."]}}